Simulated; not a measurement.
{"formula": "La2SnSe4", "space_group": "C2/m", "property": "electric field gradients and quadrupole couplings", "method": {"name": "r²SCAN+rVV10", "program": "dft", "known_error": "In our tests on 74 crystals, 83 quadrupole couplings of various elements lay typically 10% from the measured ones, and within 25% four times in five, though small ones can be far off."}, "notes": ["The gradients are for atoms at rest. Vzz is the tensor's principal value of largest size. A coupling is the size of eQVzz/h, for the isotope's tabulated quadrupole moment Q (Stone, IAEA, INDC(NDS)-0833, 2021). A site's number counts its element's sites in the structure's order.", "Spin–orbit coupling is left out, which can move the gradients at and beside Sn. In our tests it moved some heavy elements' by next to nothing, and Bi's in Bi₂Se₃ by over half.", "The remaining notes are on the crystal's structure and ground state.", "The gap in r²SCAN+rVV10 is typically 20 to 30% too narrow, by our tests."], "values": {"sites": {"La": {"Vzz_1e21_V_per_m2": 7.35, "asymmetry": 0.6, "Vzz_axis": "at 67° to its shortest bond (to Se)", "isotope": "139La", "quadrupole_coupling_size_MHz": 36.6, "highest_NQR_line_MHz": 7.55}, "Sn": {"Vzz_1e21_V_per_m2": -4.63, "asymmetry": 0.07}, "Se1": {"Vzz_1e21_V_per_m2": 8.75, "asymmetry": 0.73}, "Se2": {"Vzz_1e21_V_per_m2": -10.4, "asymmetry": 0.29}}}, "structure": {"cell": {"a": 15.11, "b": 4.352, "c": 7.679, "beta": 117.2}, "sites": [["La", "4i", 0.2826, 0, 0.2888], ["Sn", "2a", 0, 0, 0], ["Se", "4i", 0.1224, 0, 0.4307], ["Se", "4i", 0.3574, 0, 0.99]], "relaxed_in": "r²SCAN+rVV10", "starting_structure": "a calculated one from the Alexandria database"}, "ground_state": {"method": "r²SCAN+rVV10", "program": "dft", "energy_above_hull_meV_per_atom": 146, "magnetic_order": "none"}, "notes_on_the_results": {"notes": ["The remaining notes are on the crystal's structure and ground state.", "Another structure of this formula, one built by analogy in space group I-42d, lies 106 meV per atom below the crystal."]}, "run_times": {"this_property": ["r²SCAN+rVV10 single point with electric field gradients (7 atoms, 200 k-points): 26 s on 4 vCPUs (AMD EPYC)."]}}